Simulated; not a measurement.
{"formula": "Sr2CoSbO6", "space_group": "P2_1/c", "property": "band gap", "method": {"name": "HSE06, without phonons or spin–orbit coupling, but for the values that name the coupling", "program": "dft", "known_error": "In our tests on 44 magnetic insulators of 3d metals, HSE06 missed the measured gap, mostly an edge of absorption, by 0.7 eV on average, and was usually too wide."}, "notes": ["Excitations within a partly filled d shell can absorb light far below this gap.", "That is with the moments along c, and is only an estimate, since a magnet's band edges may be other states in the two methods.", "Coordinates of k are in the reciprocal axes of the conventional cell.", "The remaining notes are on the crystal's structure and ground state.", "r²SCAN+U can choose the wrong magnetic order, or give one to a crystal that really has none."], "values": {"band_gap_eV": 2.82, "gap_type": "indirect, but nearly direct", "valence_top_at": "Γ", "conduction_bottom_at": "zone-boundary point k = (0.5, 0, 0)", "least_direct_gap_eV": 2.84, "least_direct_gap_at": "zone-boundary point k = (0, 0, 0.5)", "band_gap_with_spin_orbit_eV": 2.8, "sizes_of_the_largest_moments_within_atomic_spheres_μB": {"Co": 3.07, "O": 0.13}}, "structure": {"cell": {"a": 5.679, "b": 5.649, "c": 9.551, "beta": 126.07}, "sites": [["Sr", "4e", 0.2517, 0.0101, 0.7502], ["Co", "2a", 0, 0, 0], ["Sb", "2d", 0.5, 0, 0.5], ["O", "4e", 0.1949, 0.0033, 0.2434], ["O", "4e", 0.2681, 0.7303, 0.0261], ["O", "4e", 0.2971, 0.2404, 0.026]], "relaxed_in": "r²SCAN+U (U = 2.3 eV on Co)", "starting_structure": "a calculated one from the Alexandria database"}, "ground_state": {"method": "r²SCAN+U", "program": "dft", "energy_above_hull_meV_per_atom": 5, "band_gap_eV": 1.6, "band_gap_with_spin_orbit_eV": 1.58, "magnetic_order": "antiferromagnetic", "kind_of_order_is_decided_in_this_method": false}, "notes_on_the_results": {"notes": ["The gap with spin–orbit coupling is HSE06's, less the 0.02 eV that the coupling takes from the gap in r²SCAN+U on this structure."]}, "run_times": {"this_property": ["HSE06 single point with band energies (20 atoms, 36 k-points, bands at 8 k-points, spin-polarised): 1.7 min on 16 vCPUs (AMD EPYC)."]}}